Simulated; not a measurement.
{"formula": "BaHfS3", "space_group": "Pnma", "property": "spin–orbit splittings at the band edges", "method": {"name": "r²SCAN with spin–orbit coupling", "program": "dft", "known_error": "In our tests on 11 semiconductors with no atom heavier than tellurium, r²SCAN's split-off energies were typically 5% under the measured ones (in Carrier and Wei, arXiv:cond-mat/0403409), while its gaps are usually too narrow, and its spin splittings have had only one test against measurement (Sakano et al., arXiv:1205.3005)."}, "notes": ["The bands, and so the gap, were made self-consistent with spin–orbit coupling, with no atom moved.", "The crystal has an inversion, which with time reversal keeps every level twofold, so no band's spins are split.", "The remaining notes are on the crystal's structure and ground state.", "A crystal with this formula and space group has been made, but this one began from another, predicted structure, and needn't have the same arrangement of atoms.", "The gap in r²SCAN is typically 20 to 30% too narrow, by our tests."], "values": {"r²SCAN_gap_without_the_coupling_eV": 1.18, "r²SCAN_gap_with_the_coupling_eV": 1.17, "valence_top_at": "Γ", "conduction_bottom_at": "Γ", "valence_spin_splitting_meV": 0, "valence_spin_splitting_coefficient_α_eV_Å": 0, "conduction_spin_splitting_meV": 0, "conduction_spin_splitting_coefficient_α_eV_Å": 0}, "structure": {"cell": {"a": 8.785, "b": 3.864, "c": 14.423}, "sites": [["Ba", "4c", 0.0638, 0.25, 0.1751], ["Hf", "4c", 0.3364, 0.25, 0.9418], ["S", "4c", 0.2185, 0.25, 0.7897], ["S", "4c", 0.3269, 0.25, 0.5049], ["S", "4c", 0.4793, 0.25, 0.1022]], "relaxed_in": "r²SCAN", "starting_structure": "a calculated one from the Materials Project"}, "ground_state": {"method": "r²SCAN", "program": "dft", "energy_above_hull_meV_per_atom": 0, "magnetic_order": "none"}, "notes_on_the_results": {"notes": ["Without the coupling, neither edge is a threefold level that lies clear of the other bands, so no split-off energy is given."]}, "run_times": {"this_property": ["r²SCAN+SOC single point with band energies (20 atoms, 20 k-points, with a search for the band edges over many further k-points): 22 s on 16 vCPUs (AMD EPYC)."]}}